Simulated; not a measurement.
{"formula": "Zn3Ga4Al", "space_group": "R-3m", "property": "optical response and colour of a metal", "method": {"name": "r²SCAN", "program": "dft", "known_error": "In our tests on 21 metals, its reflectance near 633 nm missed the measured one by 4 percentage points in the median, but by 19 to 28 in copper, TiN and AuAl₂, and in an earlier test by 38 in VN."}, "notes": ["The spectrum is that of independent particles, without local fields or spin–orbit coupling. The free electrons' damping isn't calculated, but taken as 0.1 eV. The transitions between bands are smeared by 0.1 eV, and their lifetimes, which would smooth peaks and dips, are left out.", "A reflectance is a flat surface's at normal incidence, and the colour is that of its mirror reflection in daylight. They and ε are means over polarisations. The film is free-standing and has that mean ε, and the sunlight is AM1.5G. The sphere is far smaller than the wavelength, and a value for a range is a mean over photon energy.", "The lowest plasmon is taken as the first energy at which ε₁ rises through zero with an ε₂ under 2, or under 5 if that zero is sharp. The strongest peak of energy loss can lie far higher. Over 8 eV ε₁ often grazes zero, so the plasmon can be many eV wide, and another zero could have counted. Its energy hasn't been tested against measurement."], "structure": {"cell": {"a": 4.155, "c": 27.934}, "sites": [["Zn", "3a", 0, 0, 0], ["Zn", "6c", 0, 0, 0.2499], ["Ga", "6c", 0, 0, 0.1215], ["Ga", "6c", 0, 0, 0.3746], ["Al", "3b", 0, 0, 0.5]], "relaxed_in": "r²SCAN", "starting_structure": "a calculated one from the Alexandria database"}, "values": {"unscreened_plasma_energy_of_free_electrons_eV": 10.38, "least_unscreened_plasma_energy_over_polarisations_eV": 10.22, "polarisation_of_plasmon_and_onset": "none, as they are those of the mean ε", "lowest_plasmon_eV": 13.46, "interband_onset_eV": null, "reflectance_percent": {"450 nm": 89, "550 nm": 87, "633 nm": 86, "650 nm": 86}, "permittivity_at_633_nm": {"ε1": -43, "ε2": 26}, "interband_ε2": {"0.5 eV": 71, "0.75 eV": 49, "1 eV": 40, "1.25 eV": 43, "1.5 eV": 32, "2 eV": 24, "3 eV": 6.8, "5 eV": 1.3}, "plasmonic_quality_−ε1/ε2_at_633_nm": 1.6, "colour_CIELAB": {"L*": 95, "a*": 0, "b*": -1, "C*": 1}, "sunlight_absorbed_by_an_opaque_piece_percent": 11, "daylight_through_a_10_nm_film_percent": 10, "width_of_hyperbolic_range_eV": 0.0, "absorption_of_a_small_sphere_in_water_um2_per_um3": {"400 to 700 nm": 3.6, "700 to 1350 nm": 1.2}, "mean_interband_ε2_from_800_to_2500_nm": 44}, "ground_state": {"method": "r²SCAN", "program": "dft", "energy_above_hull_meV_per_atom": 180, "magnetic_order": "none"}, "notes_on_the_results": {"notes": ["The free electrons' plasma energy is 10.38 eV (10.2 across c and 10.7 along c). With the transitions between bands, the lowest plasmon lies at 13.46 eV, where the mean ε₁ rises through zero and ε₂, with the free electrons' part, is 0.22.", "The mean ε₂ of the transitions between bands is already over 1 at 0.3 eV, the lowest energy that is looked at, so no onset is given. A clear window, in which it stays under 1 just above the plasmon, is looked for only where the plasmon lies under 5 eV.", "At 633 nm, depending on the polarisation, it reflects 84% across c and 91% along c, a contrast of 7 points.", "The absorption of a small sphere of it in water has no strong, clear peak between 0.5 and 5 eV, but rises to 38 μm² per μm³ by 5 eV. The sphere's plasmon needs ε₁ near −3.5 and a small ε₂."]}, "run_times": {"this_property": ["r²SCAN single point with independent-particle optics (8 atoms, 512 k-points, 90 bands, k·p interpolation between the k-points): 63 s on 4 vCPUs (AMD EPYC)."]}}